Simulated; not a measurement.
{"formula": "Y2Pt4ZnGe3", "space_group": "P-4m2", "property": "Bader charges", "method": {"name": "r²SCAN, with Bader's analysis of the density", "program": "our DFT code", "known_error": "In our tests on over 100 crystals, our DFT code's and VASP's mean charges of an element differed by 0.01 e in the median, and by about 0.3 e at most, in perchlorates, where our DFT code's match a calculation with all the electrons."}, "notes": ["Sites are numbered by element in the order of the structure's list, and are given only where an element's atoms differ by 0.05 e or more.", "A Bader charge is not an oxidation state: in a salt it's usually smaller, and in an alloy it also counts how the atoms share the space.", "Our own script averages the atoms' charges, and gives any maximum of the density on a bond between two like atoms of a non-metal or metalloid to those atoms.", "Electrons between the atoms, as in an electride, count as an atom's unless the density has a maximum there.", "The values leave out spin–orbit coupling."], "structure": {"cell": {"a": 4.203, "c": 10.333}, "sites": [["Y", "2g", 0, 0.5, 0.2537], ["Pt", "1a", 0, 0, 0], ["Pt", "1b", 0.5, 0.5, 0], ["Pt", "2g", 0, 0.5, 0.6348], ["Zn", "1c", 0.5, 0.5, 0.5], ["Ge", "1d", 0, 0, 0.5], ["Ge", "2g", 0, 0.5, 0.8661]], "relaxed_in": "r²SCAN", "starting_structure": "a calculated one from the Alexandria database"}, "values": {"mean_charges_e": {"Y": 1.85, "Pt": -1.21, "Zn": 0.37, "Ge": 0.26}, "charges_of_unlike_sites_e": {"Pt1": -0.92, "Pt2": -0.93, "Pt3": -1.5, "Ge1": 0.18, "Ge2": 0.3}, "mean_basin_volumes_Å3": {"Y": 15.5, "Pt": 23.1, "Zn": 12.8, "Ge": 15.4}}, "ground_state": {"method": "r²SCAN", "program": "our DFT code", "energy_above_hull_meV_per_atom": 23, "magnetic_order": "none"}, "run_times": {"this_property": ["Our DFT code, r²SCAN single point with Bader charges (10 atoms, 486 k-points): 60 s on 4 vCPUs (AMD EPYC)."]}}